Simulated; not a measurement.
{"formula": "Zr3Ni3Zn", "space_group": "Cmcm", "property": "electric field gradients and quadrupole couplings", "method": {"name": "r²SCAN", "program": "our DFT code", "known_error": "In our tests on 74 crystals, 83 quadrupole couplings of various elements lay typically 10% from the measured ones, and within 25% four times in five, though small ones can be far off."}, "notes": ["The gradients are for atoms at rest. Vzz is the tensor's principal value of largest size. A coupling is the size of eQVzz/h, for the isotope's tabulated quadrupole moment Q (Stone, IAEA, INDC(NDS)-0833, 2021). A site's number counts its element's sites in the structure's order."], "caution": "Some of these results are doubtful; see the notes after them.", "values": {"sites": {"Zr1": {"Vzz_1e21_V_per_m2": -3.77, "asymmetry": 0.1, "isotope": "91Zr", "quadrupole_coupling_size_MHz": 16.1, "highest_NQR_line_MHz": 4.81}, "Zr2": {"Vzz_1e21_V_per_m2": 2.14, "asymmetry": 0.97, "isotope": "91Zr", "quadrupole_coupling_size_MHz": 9.11, "highest_NQR_line_MHz": 2.42}, "Ni1": {"Vzz_1e21_V_per_m2": -2.06, "asymmetry": 0.48, "isotope": "61Ni", "quadrupole_coupling_size_MHz": 8.08, "highest_NQR_line_MHz": 4.19}, "Ni2": {"Vzz_1e21_V_per_m2": 4.19, "asymmetry": 0.24, "isotope": "61Ni", "quadrupole_coupling_size_MHz": 16.4, "highest_NQR_line_MHz": 8.3}, "Zn": {"Vzz_1e21_V_per_m2": 7.93, "asymmetry": 0.45, "Vzz_axis": "at 88° to its shortest bond (to Ni)", "isotope": "67Zn", "quadrupole_coupling_size_MHz": 23.4, "highest_NQR_line_MHz": 6.77}}}, "structure": {"cell": {"a": 3.938, "b": 9.302, "c": 12.315}, "sites": [["Zr", "4c", 0, 0.0199, 0.25], ["Zr", "8f", 0, 0.3, 0.1053], ["Ni", "4c", 0, 0.7442, 0.25], ["Ni", "8f", 0, 0.4121, 0.5949], ["Zn", "4a", 0, 0, 0]], "relaxed_in": "r²SCAN", "starting_structure": "a calculated one from the Alexandria database"}, "ground_state": {"method": "r²SCAN", "program": "our DFT code", "energy_above_hull_meV_per_atom": 55, "magnetic_order": "none"}, "notes_on_the_results": {"notes": ["The gradient at Ni1 and Ni2 is less sure than the known error says. In our repeats of gradients over 0.3 × 10²¹ V/m² that passed our other checks, our DFT code's and VASP's sizes differed by over a quarter at 17 of 48 sites of Ni and 12 of 44 of Ir, against 4% of all others.", "At Zr1, Zr2, Ni1 and Ni2, a coarser mesh of k-points may change the gradient by up to a quarter, or by 0.04 × 10²¹ V/m² where it is small.", "Where the asymmetry is near 1, Vzz's sign and axis say little."]}, "run_times": {"this_property": ["Our DFT code, r²SCAN single point with electric field gradients, 2 runs (14 atoms): 20 s (480 k-points) and 24 s (882 k-points) on 16 vCPUs (Intel Xeon)."]}}